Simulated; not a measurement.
{"formula": "Cu3NbO4", "space_group": "I-42m", "property": "optical response and colour of a metal", "method": {"name": "r²SCAN", "program": "dft", "known_error": "In our tests on 21 metals, its reflectance near 633 nm missed the measured one by 4 percentage points in the median, but by 19 to 28 in copper, TiN and AuAl₂, and in an earlier test by 38 in VN."}, "notes": ["The spectrum is that of independent particles, without local fields or spin–orbit coupling. The free electrons' damping isn't calculated, but taken as 0.1 eV. The transitions between bands are smeared by 0.1 eV, and their lifetimes, which would smooth peaks and dips, are left out.", "A reflectance is a flat surface's at normal incidence, and the colour is that of its mirror reflection in daylight. They and ε are means over polarisations. The film is free-standing and has that mean ε, and the sunlight is AM1.5G. The sphere is far smaller than the wavelength, and a value for a range is a mean over photon energy.", "r²SCAN puts the filled d bands of Cu too high, so any transitions from them begin too low, in a true metal by some tenths of an eV. Correlation, which makes the electrons of a narrow d band heavier, is left out, so the real plasma energies are probably lower.", "The remaining notes are on the crystal's structure and ground state.", "r²SCAN binds monovalent Cu in oxides too weakly against divalent Cu and the metal, by about 0.1 eV for each Cu atom in our test against measurement. So it makes Cu₂O unstable against CuO and Cu, though the real one is stable.", "r²SCAN puts Cu's and Ag's filled d levels too high, so such a compound's gap is typically 0.8 to 1.5 eV too narrow, and can close."], "caution": "Some of these results are doubtful; see the notes after them.", "structure": {"cell": {"a": 4.65, "c": 9.142}, "sites": [["Cu", "2a", 0, 0, 0], ["Cu", "4d", 0, 0.5, 0.25], ["Nb", "2b", 0, 0, 0.5], ["O", "8i", 0.2347, 0.2347, 0.3816]], "relaxed_in": "r²SCAN", "starting_structure": "a calculated one from the Open Quantum Materials Database"}, "values": {"unscreened_plasma_energy_of_free_electrons_eV": null, "polarisation_of_plasmon_and_onset": "none, as they are those of the mean ε", "lowest_plasmon_eV": null, "interband_onset_eV": null, "reflectance_percent": {"450 nm": 41, "550 nm": 34, "633 nm": 29, "650 nm": 28}, "permittivity_at_633_nm": {"ε1": 11, "ε2": 1.6}, "interband_ε2": {"0.5 eV": 0.9, "0.75 eV": 0.85, "1 eV": 0.82, "1.25 eV": 0.84, "1.5 eV": 0.92, "2 eV": 1.8, "3 eV": 6.3, "5 eV": 3.7}, "colour_CIELAB": {"L*": 65, "a*": -3, "b*": -8, "C*": 9}, "sunlight_absorbed_by_an_opaque_piece_percent": 72, "daylight_through_a_10_nm_film_percent": 51, "width_of_hyperbolic_range_eV": 0.0, "absorption_of_a_small_sphere_in_water_um2_per_um3": {"400 to 700 nm": 12, "700 to 1350 nm": 0.89}, "mean_interband_ε2_from_800_to_2500_nm": 0.86}, "ground_state": {"method": "r²SCAN", "program": "dft", "energy_above_hull_meV_per_atom": 206, "magnetic_order": "none"}, "notes_on_the_results": {"notes": ["In this method it is a semimetal, whose few free carriers depend on how the Fermi level is smeared. Their plasma energy comes out about 0.3 eV, which is too rough to count as a value, and the plasmon gets none either.", "Up to 8 eV, the mean ε₂ of the transitions between bands has local peaks of 13 at 2.7 eV, 5.7 at 4.2 eV and 5.7 at 7.4 eV. It is already over 1 at 0.3 eV, the lowest energy that is looked at, so no onset is given. But it falls under 1 higher up. Counting only energies below 5 eV, it stays there longest from 0.36 eV, and that stretch ends at 1.69 eV.", "Between 0.5 and 5 eV, a small sphere of it in water absorbs with its most prominent peak at 3.04 eV, where its cross-section for each volume is 43 μm² per μm³ and ε is −0.07 + 5.2i. The sphere's plasmon needs ε₁ near −3.5 and a small ε₂.", "From 2.88 eV to 3.04 eV, ε₁ is negative for one polarisation and positive for another. But to count as hyperbolic it has to be larger in size than ε₂ in both, and no such range is 0.05 eV wide. Within that stretch it comes nearest at 2.91 eV, where ε is −0.78 + 9.8i across c and 0.68 + 8.9i along c."]}, "run_times": {"this_property": ["r²SCAN single point with independent-particle optics (8 atoms, 600 k-points, 38 empty bands): 7.0 min on 4 vCPUs (AMD EPYC)."]}}